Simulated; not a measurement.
{"formula": "K2Na3TlBr6", "space_group": "C2/m", "property": "Bader charges", "method": {"name": "r²SCAN+rVV10, with Bader's analysis of the density", "program": "our DFT code", "known_error": "In our tests on over 100 crystals, our DFT code's and VASP's mean charges of an element differed by 0.01 e in the median, and by about 0.3 e at most, in perchlorates, where our DFT code's match a calculation with all the electrons."}, "notes": ["Sites are numbered by element in the order of the structure's list, and are given only where an element's atoms differ by 0.05 e or more.", "A Bader charge is not an oxidation state: in a salt it's usually smaller, and in an alloy it also counts how the atoms share the space.", "Our own script averages the atoms' charges, and gives any maximum of the density on a bond between two like atoms of a non-metal or metalloid to those atoms.", "The values leave out spin–orbit coupling.", "The remaining notes are on the crystal's structure and ground state.", "Without spin–orbit coupling, the gap in r²SCAN+rVV10 of a halide of Tl or Pb is typically about 10% too narrow.", "With spin–orbit coupling a gap in r²SCAN+rVV10 is usually too narrow, so it needn't be nearer the real one than the gap without."], "values": {"mean_charges_e": {"K": 0.83, "Na": 0.88, "Tl": 0.65, "Br": -0.82}, "charges_of_unlike_sites_e": {"Br1": -0.85, "Br2": -0.82, "Br3": -0.8}, "mean_basin_volumes_Å3": {"K": 21.4, "Na": 9.9, "Tl": 32.1, "Br": 43.1}}, "structure": {"cell": {"a": 19.345, "b": 4.361, "c": 8.908, "beta": 104.99}, "sites": [["K", "4i", 0.3344, 0, 0.1706], ["Na", "2a", 0, 0, 0], ["Na", "4i", 0.3336, 0, 0.6698], ["Tl", "2c", 0, 0, 0.5], ["Br", "4i", 0.1613, 0, 0.0955], ["Br", "4i", 0.174, 0, 0.5665], ["Br", "4i", 0.4932, 0, 0.7701]], "relaxed_in": "r²SCAN+rVV10", "starting_structure": "a calculated one from the Alexandria database"}, "ground_state": {"method": "r²SCAN+rVV10", "program": "our DFT code", "energy_above_hull_meV_per_atom": 19, "magnetic_order": "none"}, "run_times": {"this_property": ["Our DFT code, r²SCAN+rVV10 single point with Bader charges (12 atoms, 120 k-points): 12 s on 16 vCPUs (Intel Xeon)."]}}